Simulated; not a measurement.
{"material": "amorphous Si₉₁Mg₉ oxynitride with 36% N", "family": "silicate, aluminate and oxynitride glasses", "design": {"Al": 0, "Mg": 9, "Sr": 0, "La": 0, "Y": 0, "Sc": 0, "Ta": 0, "Ti": 0, "nitrogen": 36}, "nominal_atomic_percent": {"Si": 34.75, "Mg": 3.44, "O": 39.56, "N": 22.25}, "method": "A learned potential (a NEP fitted to r²SCAN) cooled 16 melts of about 400 atoms from 4254 K at 7 K/ps in LAMMPS. Anions were kept from pairing in the melts, and any percentage of N in the name is of the anions. The densities and neighbours are the potential's, at 300 K, over the 16 that stayed amorphous. The mean coordination counts the anions around a cation, which lie within 2.7 Å of Mg and 2.1 Å of Si, or 0.1 Å more for nitrogen. The neighbours are counted in the same way. The rest are means over small cells, which the potential quenched faster. r²SCAN in the DFT code relaxed the atoms without spin, in a cell whose volume the potential had set, and HSE06 was run on the result. A gap lies between a cell's highest filled and lowest empty levels at Γ, so tail and defect states count. The formation energy is from the elements' crystals and O₂ and N₂ molecules, with no correction. The quench is many orders of magnitude faster than any real melt's, and the glass has no hydrogen or pores, so a deposited film may be denser or lighter. This composition may crystallise, unmix or lose nitrogen when it is really melted.", "check_against_measurements": {"summary": "This method's density was compared with 56 measurements on bulk silicate, aluminate and oxynitride glasses, of which 23 were new after the potential's last refit. It was 4% low on average and 11% low at worst, in the only glass with Ta, and a change between two glasses was off by 3.7% (root mean square). Only one glass had Ti, and every one with nitrogen also had Mg, Sr, Sc, Y or La. The number density is the same quantity over the known mean mass, so it has the same errors. No deposited film was compared, and nor was any gap, formation energy or coordination number.", "properties": {"density": {"bar": "met", "least_change_taken_as_resolved": "8%"}, "number density": {"bar": "met", "least_change_taken_as_resolved": "8%"}}}, "density_g_per_cm3": {"mean": 2.617, "standard_error": 0.009}, "atoms_per_nm3": {"mean": 78.641, "standard_error": 0.28}, "mean_coordination": {"mean": 4.049, "standard_error": 0.006}, "formation_energy_ev_per_atom": {"mean": -2.131, "standard_error": 0.007}, "r2scan_gap_ev": {"mean": 3.432, "standard_error": 0.144}, "hse06_gap_ev": {"mean": 4.381, "standard_error": 0.146}, "each_glass_density_g_per_cm3": [2.588, 2.645, 2.582, 2.588, 2.569, 2.632, 2.681, 2.627, 2.654, 2.601, 2.572, 2.62, 2.685, 2.606, 2.581, 2.644], "neighbours": {"Mg": {"O": {"number": 3.009, "distance_angstrom": 2.131}, "N": {"number": 1.527, "distance_angstrom": 2.167}}, "Si": {"O": {"number": 2.2, "distance_angstrom": 1.639}, "N": {"number": 1.801, "distance_angstrom": 1.737}}}, "small_cells": {"asked": 6, "relaxed": 6, "with_hse06": 6, "whose_relaxation_ended_early": 0, "with_crystalline_order": 0}, "run_times": ["a learned potential's quench at 7 K/ps in LAMMPS, 4 melts to a run, 4 runs (396 to 403 atoms): 5,162 to 5,450 s each on 4 vCPUs (AMD EPYC).", "a learned potential's quench of 6 small cells in LAMMPS (81 atoms): 233 s on 4 vCPUs (AMD EPYC).", "r²SCAN relaxation, 6 runs (79 to 81 atoms): 23 to 66 s each on 16 vCPUs (AMD EPYC, Intel Xeon).", "r²SCAN single point, 6 runs (79 to 81 atoms): 8 to 22 s each on 16 vCPUs (AMD EPYC, Intel Xeon).", "HSE06 single point, 6 runs (79 to 81 atoms): 31 to 85 s each on 16 vCPUs (AMD EPYC, Intel Xeon)."]}